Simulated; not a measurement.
{"formula": "Ta3Sb(PO4)6", "space_group": "R3", "property": "dielectric response", "method": {"name": "r²SCAN perturbation theory, at 0 K", "program": "dft", "known_error": "In our tests against measurements, in r²SCAN, electronic permittivities under 5, in transition metals' compounds, were typically 10% off (4 crystals), and static ones under 20 were 4% off (85, mostly measured at room temperature)."}, "notes": ["The indices and the reflectance, at normal incidence, hold well below the gap and above the vibrations, and the polarisability is by Clausius and Mossotti's relation. A single permittivity is a mean over directions, and the single index and the reflectance follow from the mean electronic permittivity. The principal indices are listed lowest first, and the birefringence is their spread.", "Tensors have x along a and y in the plane of a and b, and a Born tensor is that of the atom at its site's listed position, with a row for each direction of the field. An element's sites are numbered in the structure's order.", "The listed frequencies are harmonic, at Γ and transverse, with each degenerate set given once. Stability away from Γ wasn't calculated.", "The static permittivity is for a cell that keeps its shape, so it leaves out any part from a piezoelectric strain.", "The values leave out spin–orbit coupling.", "The remaining notes are on the crystal's structure and ground state.", "The gap in r²SCAN is typically 20 to 30% too narrow, by our tests."], "values": {"static_permittivity": 11.8, "electronic_permittivity": 3.23, "ionic_permittivity": 8.62, "refractive_index": 1.8, "principal_refractive_indices": [1.776, 1.808, 1.808], "birefringence": 0.032, "reflectance_below_the_gap": 0.081, "electronic_polarisability_Å3_per_formula_unit": 50.1, "static_permittivity_tensor": [[12.4, 0, 0], [0, 12.4, 0], [0, 0, 10.8]], "electronic_permittivity_tensor": [[3.27, 0, 0], [0, 3.27, 0], [0, 0, 3.15]], "born_charges_e": [{"site": "Ta1", "mean": 6.77, "tensor": [[6.73, -0.78, 0], [0.78, 6.73, 0], [0, 0, 6.83]]}, {"site": "Ta2", "mean": 6.93, "tensor": [[6.97, -0.93, 0], [0.93, 6.97, 0], [0, 0, 6.83]]}, {"site": "Ta3", "mean": 6.9, "tensor": [[6.99, -0.17, 0], [0.17, 6.99, 0], [0, 0, 6.71]]}, {"site": "Sb", "mean": 5.07, "tensor": [[5.26, -0.31, 0], [0.31, 5.26, 0], [0, 0, 4.71]]}, {"site": "P1", "mean": 4.68, "tensor": [[4.79, 0.25, 0.79], [-0.81, 4.86, -0.03], [1.11, 0.7, 4.39]]}, {"site": "P2", "mean": 4.55, "tensor": [[4.09, 0.42, 0.16], [-0.76, 5.16, 0.26], [0.72, 1.26, 4.4]]}, {"site": "O1", "mean": -2.22, "tensor": [[-1.54, 0.76, -0.92], [0.9, -2.52, 1.48], [-0.87, 1.26, -2.61]]}, {"site": "O2", "mean": -2.29, "tensor": [[-1.45, 0.66, -0.9], [0.67, -2.69, 1.6], [-0.78, 1.19, -2.75]]}, {"site": "O3", "mean": -2.17, "tensor": [[-1.37, 0.52, 0.67], [0.61, -2.48, -1.47], [0.57, -1.46, -2.66]]}, {"site": "O4", "mean": -1.94, "tensor": [[-2.0, -1.33, 0.52], [-1.06, -2.48, 0.64], [0.61, 1.07, -1.34]]}, {"site": "O5", "mean": -2.41, "tensor": [[-4.2, -0.43, 1.31], [-0.44, -1.24, 0.08], [1.87, 0.08, -1.8]]}, {"site": "O6", "mean": -2.37, "tensor": [[-1.35, -0.89, -0.47], [-0.96, -4.0, -1.37], [-0.64, -1.5, -1.77]]}, {"site": "O7", "mean": -1.98, "tensor": [[-2.47, -0.16, -1.4], [0.1, -1.08, 0.14], [-1.26, 0.03, -2.4]]}, {"site": "O8", "mean": -2.39, "tensor": [[-4.17, 0.44, -1.4], [0.54, -1.17, 0.25], [-1.81, 0.19, -1.82]]}], "infrared_active_frequencies_cm-1": [70, 77, 83, 104, 112, 121, 132, 143, 146, 160, 166, 171, 174, 200, 202, 207, 210, 226, 231, 257, 258, 278, 293, 303, 309, 318, 337, 346, 366, 380, 396, 416, 420, 424, 430, 432, 457, 541, 549, 559, 563, 574, 587, 588, 598, 625, 628, 644, 654, 918, 927, 942, 952, 957, 972, 1035, 1041, 1071, 1095, 1101, 1113, 1152, 1198, 1212, 1250], "permittivity_that_each_adds": [0.07, 0.05, 0.68, 0.06, 0.04, 0.23, 0.01, 0.0, 0.11, 0.01, 0.14, 0.04, 0.28, 0.12, 0.09, 1.08, 0.03, 0.35, 1.53, 0.66, 0.12, 0.05, 0.06, 0.16, 0.0, 0.62, 0.32, 0.08, 0.0, 0.1, 0.01, 0.02, 0.01, 0.01, 0.0, 0.0, 0.01, 0.04, 0.0, 0.0, 0.03, 0.02, 0.0, 0.0, 0.0, 0.0, 0.05, 0.0, 0.01, 0.38, 0.28, 0.35, 0.0, 0.01, 0.01, 0.02, 0.04, 0.01, 0.02, 0.08, 0.04, 0.06, 0.01, 0.01, 0.0], "other_optical_frequencies_cm-1": [97], "highest_polar_longitudinal_frequency_cm-1": 1250}, "structure": {"cell": {"a": 8.726, "c": 22.379}, "sites": [["Ta", "3a", 0, 0, 0], ["Ta", "3a", 0, 0, 0.2175], ["Ta", "3a", 0, 0, 0.4986], ["Sb", "3a", 0, 0, 0.7191], ["P", "9b", 0.0006, 0.7153, 0.6074], ["P", "9b", 0.0235, 0.2802, 0.1077], ["O", "9b", 0.0204, 0.8249, 0.5507], ["O", "9b", 0.0458, 0.1951, 0.1646], ["O", "9b", 0.0753, 0.2074, 0.0529], ["O", "9b", 0.075, 0.494, 0.4365], ["O", "9b", 0.1501, 0.6848, 0.9294], ["O", "9b", 0.164, 0.4785, 0.1138], ["O", "9b", 0.1738, 0.7316, 0.3259], ["O", "9b", 0.1825, 0.729, 0.619]], "relaxed_in": "r²SCAN", "starting_structure": "a calculated one from the Materials Project"}, "ground_state": {"method": "r²SCAN", "program": "dft", "energy_above_hull_meV_per_atom": 0, "magnetic_order": "none"}, "notes_on_the_results": {"notes": ["Of the 8.62 that the ions add to the mean permittivity, 1.53 comes from the vibration at 231 cm⁻¹ (kinetic energy 66% O and 24% Ta) and 1.08 from that at 207 cm⁻¹ (69% O, 12% P and 12% Ta). The lowest vibration that adds 0.1 or more is at 83 cm⁻¹ (69% O, 12% Ta and 11% P), and adds 0.68. The polar vibrations' mean frequency, weighted by what each adds and taken over inverse squares, is 186 cm⁻¹. That leaves out those under 77 cm⁻¹, which together add only 0.07.", "The lowest optical vibration's kinetic energy is 78% O and 15% Ta, and the highest one's 63% O and 37% P."]}, "run_times": {"this_property": ["r²SCAN DFPT Γ-point phonons, permittivity and Born charges with their ground state (34 atoms, 3×3×3 k-mesh, further k-points of its own for the field's response): 2.8 min on 16 vCPUs (Intel Xeon)."]}}